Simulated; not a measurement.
{"formula": "Ba3Au3Zn2", "space_group": "Cmcm", "property": "plasma frequency and Fermi velocity", "method": {"name": "r²SCAN", "program": "The DFT code and BoltzTraP2 26.3.1", "known_error": "In our tests on 28 metals, its plasma frequencies missed the measured ones by 13% in the median and were mostly too high, most of all in the magnets Fe and FeSn, at 1.7 and 2.6 times the measured."}, "notes": ["BoltzTraP2 interpolated the bands from 1455 irreducible k-points. The sums over the Fermi surface are at 300 K, without spin–orbit coupling. The plasma frequency is Drude's, unscreened. All electrons are taken to have one mean free path λ, which isn't calculated. Correlations that make electrons heavier are left out."], "structure": {"cell": {"a": 4.625, "b": 12.026, "c": 17.039}, "sites": [["Ba", "4c", 0, 0.0824, 0.25], ["Ba", "8f", 0, 0.3741, 0.092], ["Au", "4c", 0, 0.7815, 0.25], ["Au", "8f", 0, 0.0924, 0.0559], ["Zn", "8f", 0, 0.334, 0.6134]], "relaxed_in": "r²SCAN", "starting_structure": "a calculated one from the Alexandria database"}, "values": {"plasma_frequency_eV": 2.48, "rms_fermi_velocity_1e5_m_per_s": 3.23, "resistivity_times_mean_free_path_1e-16_ohm_m2": 29.3, "lowest_plasma_frequency_eV": 2.24, "highest_plasma_frequency_eV": 2.74, "resistivity_times_mean_free_path_along_best_axis_1e-16_ohm_m2": 26.3, "resistivity_times_mean_free_path_along_worst_axis_1e-16_ohm_m2": 31.5}, "ground_state": {"method": "r²SCAN", "program": "dft", "energy_above_hull_meV_per_atom": 26, "magnetic_order": "none"}, "notes_on_the_results": {"notes": ["The plasma frequency is 2.74 eV along a, 2.43 along c and 2.24 along b, with a root mean square of 2.48. On their own k-mesh, these sums have 0.67 states per eV and atom at the Fermi level.", "The resistivity times λ is 26.3 × 10⁻¹⁶ Ω m² along a, 30.6 along b and 31.5 along c, with a harmonic mean of 29.3."]}, "run_times": {"this_property": ["r²SCAN single point with band energies, 10 runs (16 atoms, 120 k-points): from 14 s (bands at 42 k-points) to 77 s (bands at 728 k-points) on 16 vCPUs (AMD EPYC), summing to 7.8 min.", "BoltzTraP2, band interpolation and Boltzmann transport, 5 runs (16 atoms, 9 bands): from 4 s (42 irreducible k-points) to 17 s (1,455 irreducible k-points) on 4 vCPUs (AMD EPYC), summing to 36 s.", "Together these used 2.1 vCPU-hours."]}}